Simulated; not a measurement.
{"formula": "SrOsO5", "space_group": "Cc", "property": "band gap", "method": {"name": "HSE06, without phonons or spin–orbit coupling, but for the values that name the coupling", "program": "dft", "known_error": "In our tests on 13 compounds of Ru, Rh or Os without moments, to which it gave under 2.3 eV, HSE06's gap was always wider than the measured one, by 0.35 eV on average."}, "notes": ["HSE06's band edges were sought on its k-mesh, at points where the ground state's bands lie at or near their edges, and where its own levels pointed to a narrower gap. So a place that symmetry doesn't fix is usually taken from those bands, and is only rough.", "The change that spin–orbit coupling makes to the gap is from HSE06 made self-consistent with it.", "Coordinates of k are in the reciprocal axes of the conventional cell."], "structure": {"cell": {"a": 6.154, "b": 8.93, "c": 7.471, "beta": 100.1}, "sites": [["Sr", "4a", 0, 0.1173, 0], ["Os", "4a", 0.0036, 0.484, 0.2166], ["O", "4a", 0.0026, 0.404, 0.0005], ["O", "4a", 0.1037, 0.3268, 0.354], ["O", "4a", 0.2264, 0.0607, 0.7497], ["O", "4a", 0.2815, 0.4412, 0.7656], ["O", "4a", 0.4072, 0.1683, 0.1547]], "relaxed_in": "r²SCAN", "starting_structure": "a calculated one from the Alexandria database"}, "values": {"band_gap_eV": 2.83, "gap_type": "indirect", "valence_top_at": "zone-boundary point k = (0.5, 0.5, 0)", "conduction_bottom_at": "Γ", "least_direct_gap_eV": 3.01, "least_direct_gap_at": "near k = (0.5, 0.46, −0.22)", "band_gap_with_spin_orbit_eV": 2.76, "least_direct_gap_with_spin_orbit_eV": 2.88}, "ground_state": {"method": "r²SCAN", "program": "dft", "energy_above_hull_meV_per_atom": 45, "band_gap_eV": 1.83, "band_gap_with_spin_orbit_eV": 1.76, "magnetic_order": "none"}, "notes_on_the_results": {"notes": ["The remaining notes are on the crystal's structure and ground state.", "The crystal lies 45 meV per atom above another structure of this formula, one from our own calculations in space group Pbcm."]}, "run_times": {"this_property": ["HSE06 single point with band energies, 2 runs (14 atoms): 14 s (18 k-points, bands at 2 k-points) and 36 s (45 k-points, bands at 6 k-points) on 16 vCPUs (Intel Xeon).", "HSE06+SOC single point with band energies (14 atoms, 18 k-points, bands at 2 k-points): 2.9 min on 16 vCPUs (Intel Xeon).", "Together these used 59 vCPU-minutes."]}}